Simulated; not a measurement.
{"formula": "Ba4Ga2O", "space_group": "P2_1/m", "property": "electric field gradients and quadrupole couplings", "method": {"name": "r²SCAN+rVV10", "program": "dft", "known_error": "In our tests on 74 crystals, none a known magnet or with a U, 83 quadrupole couplings lay typically 10% from the measured ones, but small ones can be far off, and in four salts with nearly degenerate d orbitals Fe's Mössbauer splittings were mostly 1.6 to 3 times too large."}, "notes": ["The gradients are for atoms at rest. Vzz is the tensor's principal value of largest size. A coupling is the size of eQVzz/h, for the isotope's tabulated quadrupole moment Q (Stone, IAEA, INDC(NDS)-0833, 2021). A site's number counts its element's sites in the structure's order.", "The remaining notes are on the crystal's structure and ground state.", "r²SCAN+rVV10 can give a metal moments that are too large, or that the real one lacks, and can choose the wrong order."], "caution": "Some of these results are doubtful; see the notes after them.", "structure": {"cell": {"a": 8.016, "b": 7.36, "c": 8.819, "beta": 104.75}, "sites": [["Ba", "2e", 0.0601, 0.25, 0.3709], ["Ba", "2e", 0.5948, 0.25, 0.4483], ["Ba", "4f", 0.2793, 0.5058, 0.0708], ["Ga", "2e", 0.025, 0.25, 0.7634], ["Ga", "2e", 0.3314, 0.25, 0.739], ["O", "2e", 0.3132, 0.25, 0.2617]], "relaxed_in": "r²SCAN+rVV10", "starting_structure": "a calculated one from the Alexandria database"}, "values": {"sites": {"Ba1": {"Vzz_1e21_V_per_m2": -11.7, "asymmetry": 0.36, "isotope": "137Ba", "quadrupole_coupling_size_MHz": 66.8, "highest_NQR_line_MHz": 34.1}, "Ba2": {"Vzz_1e21_V_per_m2": -21.9, "asymmetry": 0.16, "isotope": "137Ba", "quadrupole_coupling_size_MHz": 125, "highest_NQR_line_MHz": 62.6}, "Ba3": {"Vzz_1e21_V_per_m2": -6.87, "asymmetry": 0.64, "isotope": "137Ba", "quadrupole_coupling_size_MHz": 39.2, "highest_NQR_line_MHz": 20.9}, "Ga1": {"Vzz_1e21_V_per_m2": -6.68, "asymmetry": 0.91, "Vzz_axis": "towards a neighbouring Ga", "isotope": "69Ga", "quadrupole_coupling_size_MHz": 27.6, "highest_NQR_line_MHz": 15.6}, "Ga2": {"Vzz_1e21_V_per_m2": -7.12, "asymmetry": 0.84, "Vzz_axis": "towards a neighbouring Ga", "isotope": "69Ga", "quadrupole_coupling_size_MHz": 29.4, "highest_NQR_line_MHz": 16.4}, "O": {"Vzz_1e21_V_per_m2": -1.22, "asymmetry": 0.5, "isotope": "17O", "quadrupole_coupling_size_MHz": 0.757, "highest_NQR_line_MHz": 0.217}}}, "ground_state": {"method": "r²SCAN+rVV10", "program": "dft", "energy_above_hull_meV_per_atom": 84, "magnetic_order": "ferromagnetic", "kind_of_order_is_decided_in_this_method": false}, "notes_on_the_results": {"notes": ["The run for the nuclei lost most of the crystal's weak moments, so its values aren't those of the magnetic state.", "By Löwdin's projections, Ga1's p orbital along the axis of Vzz holds 0.84 electrons, and the two across it 0.75 each on average; Ga2's p orbital along the axis of Vzz holds 0.84 electrons, and the two across it 0.73 each on average. These counts move charge from anions to cations, so they compare only between sites with like neighbours, and to about 0.03 electron. In our tests an imbalance of under 0.2 electron followed the gradient poorly.", "At Ba1, Ba2, Ba3 and O, a coarser mesh of k-points may change the gradient by up to a quarter, or by 0.04 × 10²¹ V/m² where it is small.", "Where the asymmetry is near 1, Vzz's sign and axis say little.", "The remaining notes are on the crystal's structure and ground state.", "The magnetic order is undecided, since no order with opposed spins was tried."]}, "run_times": {"this_property": ["r²SCAN+rVV10 single point with electric field gradients, 2 runs (14 atoms, spin-polarised): 4.1 min (180 k-points) and 5.9 min (420 k-points) on 16 vCPUs (AMD EPYC).", "r²SCAN+rVV10 single point, 2 runs (14 atoms, 180 k-points, spin-polarised): 1.9 to 4.3 min each on 16 vCPUs (AMD EPYC).", "Together these used 4.3 vCPU-hours."]}}